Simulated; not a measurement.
{"formula": "Fr2KVF6", "space_group": "R-3m", "property": "effective masses", "method": {"name": "r²SCAN+U without spin–orbit coupling or phonons, as the bare bands' conductivity masses, averaged over each edge's carriers at 300 K", "program": "The DFT code and BoltzTraP2 26.3.1"}, "notes": ["A carrier's mass is the harmonic mean over directions.", "The distance to the next band is the least at one k-point, among the states within 0.1 eV of the edge.", "A density-of-states mass is that of one band with both spins which would hold as many carriers.", "The moments are held in their order, which a real crystal may have lost at 300 K. Another order, even of nearly the same energy, can halve or double a heavy mass.", "Values are capped at 50 mₑ. A heavier mass is only rough, and the interpolation's noise can make it far too light.", "These masses can depend strongly on the U, and with the same U two codes differed by a quarter in one of our tests. Real carriers in such a crystal may hop as small polarons, which are left out.", "Coordinates of k are in the reciprocal axes of the conventional cell.", "The remaining notes are on the crystal's structure and ground state.", "Nearly all the compounds of Fr from which the hull is built are copies of like elements' compounds, so a missing competing phase is likelier than usual.", "In our tests on five chlorides and bromides, the gap in r²SCAN with a U was up to 1.5 eV too narrow. We have tested no fluoride, whose gap may be several eV too narrow.", "r²SCAN+U can choose the wrong magnetic order, or give one to a crystal that really has none.", "With a U, an order of the d orbitals can distort a crystal far more than it really does."], "caution": "Some of these results are doubtful; see the notes after them.", "values": {"electron_mass_mₑ": "over 50", "electron_masses_by_direction_mₑ": {"in the ab plane": "over 50", "along c": "over 50"}, "electron_density_of_states_mass_mₑ": 21, "effective_density_of_conduction_states_at_300_K_per_cm3": 2.4e+21, "conduction_bottom_at": "Γ", "distance_to_the_next_conduction_band_of_its_spin_eV": 2.11, "distance_to_the_conduction_bottom_of_the_other_spin_eV": 1.23, "hole_mass_mₑ": "over 50", "hole_masses_by_direction_mₑ": {"in the ab plane": "over 50", "along c": "over 50"}, "hole_density_of_states_mass_mₑ": 30, "effective_density_of_valence_states_at_300_K_per_cm3": 4.1e+21, "valence_top_at": "zone-boundary point k = (0, 0.5, 1)", "distance_to_the_next_valence_band_of_its_spin_eV": 0.0, "distance_to_the_valence_top_of_the_other_spin_eV": "over 3"}, "structure": {"cell": {"a": 6.457, "c": 15.888}, "sites": [["Fr", "6c", 0, 0, 0.2493], ["K", "3a", 0, 0, 0], ["V", "3b", 0, 0, 0.5], ["F", "18h", 0.1427, 0.8573, 0.5713]], "relaxed_in": "r²SCAN+U (U = 1 eV on V)", "starting_structure": "a guess, made by putting other elements into another crystal's structure, with its cell estimated from like compounds, by learned potentials and a fit to DFT's volumes"}, "ground_state": {"method": "r²SCAN+U", "program": "dft", "energy_above_hull_meV_per_atom": 0, "magnetic_order": "ferromagnetic", "kind_of_order_is_decided_in_this_method": false}, "notes_on_the_results": {"notes": ["Electrons, whose edge lies at Γ: 330 mₑ in the ab plane and 710 along c, with a harmonic mean of 400. Their density-of-states mass, that of one band with both spins which would hold as many carriers as all their valleys do, is 20.8 mₑ. At the edge's own wavevector, the next band of its spin lies 2.19 eV higher. Among the states within 0.1 eV of the edge, that vertical distance falls to about 2.11 eV. The other spin's edge lies about 1.23 eV higher.", "Holes, whose edge lies at the zone-boundary point k = (0, 0.5, 1): 100 mₑ in the ab plane and 310 along c, with a harmonic mean of 130. Their density-of-states mass, that of one band with both spins which would hold as many carriers as all their valleys do, is 29.9 mₑ. At the edge's own wavevector, the next band of its spin lies 0.07 eV lower. Among the states within 0.1 eV of the edge, that vertical distance falls to zero. The other spin's edge lies about 3.44 eV lower.", "The gap of these bands, 1.88 eV, is well under HSE06's, 3.69, but HSE06 can overstate the gaps of such compounds, so either may be the nearer.", "A check of the slopes at some points suggests that the interpolation makes the holes about 7% too light.", "The remaining notes are on the crystal's structure and ground state.", "The crystal's structure is within 0.1 Å of space group Fm-3m.", "The crystal's relaxation began in space group Fm-3m with 10 atoms in the primitive cell, and didn't keep that symmetry.", "The magnetic order is undecided, since the lowest states are too close to rank with confidence."], "on_the_method": {"known_error": "We have no test on magnets or on bands as narrow as its electrons' and holes', whose masses depend strongly on the functional and the U, and whose real carriers often hop as small polarons."}}, "run_times": {"this_property": ["r²SCAN+U single point with band energies, 4 runs (10 atoms, 6×6×6 k-mesh, spin-polarised): from 8 s (bands at 40 k-points) to 23 s (bands at 320 k-points) on 16 vCPUs (AMD EPYC), summing to 65 s.", "BoltzTraP2, band interpolation and Boltzmann transport (10 atoms, 3 bands, 44 irreducible k-points): 3 s on 4 vCPUs (AMD EPYC).", "Together these used 18 vCPU-minutes."]}}